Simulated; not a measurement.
{"formula": "LaC8", "space_group": "P6/mmm", "property": "relaxed structure and formation energy", "method": {"name": "r²SCAN", "program": "dft", "known_error": "On alloys and other crystals with few anions or none in our tests, it missed measured formation enthalpies by 0.05 eV per atom and volumes by 1.5% on average. Its competing phases and elements may have used any of our builds. Put on one zero, their energies agreed within 0.13 meV per atom in nine of ten, but about one magnetic run in fifty ended in another state."}, "notes": ["A learned potential took the relaxation's first steps, and DFT finished it. No distortion of lower symmetry was looked for, except any that an order of spins or orbitals brings, so the crystal may be unstable against one.", "The hull is built from a list of measured and predicted phases of these elements, in the same method. Most of those were relaxed by a learned potential and then loosely by DFT, which in a few left the potential's cell as it was.", "The states at the Fermi level are averaged over about 0.1 eV.", "A label such as C1 counts that element's sites, in the structure's order.", "Our list of phases has no other structure of this formula, so none was compared."], "structure": {"cell": {"a": 4.984, "c": 4.726}, "sites": [["La", "1a", 0, 0, 0], ["C", "2d", "1/3", "2/3", 0.5], ["C", "6m", 0.1676, 0.3352, 0.5]], "relaxed_in": "r²SCAN", "before_relaxation": {"source": "a calculated one from the Open Quantum Materials Database", "space_group": "P6/mmm", "cell": {"a": 5, "c": 4.682}, "sites": [["La", "1a", 0, 0, 0], ["C", "2d", "1/3", "2/3", 0.5], ["C", "6m", 0.1676, 0.3352, 0.5]]}}, "values": {"formation_energy_eV_per_atom": -0.076, "energy_above_hull_meV_per_atom": 47, "cohesive_energy_eV_per_atom": 7.28, "band_gap_eV": 0.0, "states_at_fermi_level_per_eV_per_atom": 0.16, "unenhanced_sommerfeld_coefficient_mJ_per_K2_per_mol_of_atoms": 0.39, "density_g_per_cm3": 3.84, "volume_Å3_per_atom": 11.3, "magnetic_order": "none", "dimensions_of_bonding": 3, "is_polar": false, "nearest_neighbours_Å": {"C–C": 1.43, "La–C": 2.77}, "neighbours": {"La": "12 C at 2.77 Å [12 more C at 3.72 Å]", "C1": "3 C at 1.43 Å", "C2": "3 C (1 at 1.43 and 2 at 1.45 Å) and 2 La at 2.77 Å"}, "lowest_mixture_of_other_formulas": [{"formula": "LaC4", "space_group": "C2/m", "share_of_atoms": 0.556, "formation_energy_eV_per_atom": -0.221, "structure_is_from": "our own calculations"}, {"formula": "C", "share_of_atoms": 0.444}], "energy_above_that_mixture_meV_per_atom": 47}, "notes_on_the_results": {"notes": ["Through its 12 C, La shares faces with 2 La.", "The formation energy is relative to double hcp La and graphite.", "The relaxed crystal is itself among the listed phases, one from OQMD.", "No lower state came from starting with parallel or opposed spins."]}, "run_times": {"relaxation_and_ground_state": ["The learned potential PET-MAD, first guess at the structure, which DFT may not use (9 atoms): 13 s on 4 vCPUs (AMD EPYC).", "r²SCAN single point, 7 runs: from 4 s (9 atoms, 392 k-points, light settings) to 12 s (18 atoms, 196 k-points, spin-polarised, light settings) on 4 vCPUs (Intel Xeon), summing to 57 s.", "r²SCAN single point, 2 runs (18 atoms, 192 k-points, spin-polarised, light settings): 6 to 10 s each on 16 vCPUs (Intel Xeon).", "r²SCAN relaxation (9 atoms, 8×8×8 k-mesh, 4 steps): 9 s on 4 vCPUs (Intel Xeon).", "r²SCAN relaxation (9 atoms, 1,100 k-points, 4 steps): 4 s on 16 vCPUs (AMD EPYC).", "r²SCAN single point with band energies (9 atoms, 576 k-points, bands at 188 k-points): 13 s on 4 vCPUs (Intel Xeon).", "Together these used 11 vCPU-minutes."]}}